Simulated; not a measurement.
{"formula": "Ca3Ni4Ga4", "space_group": "I-43m", "property": "surface energy and work function", "of": {"face": "(1 1 0)", "termination": "half a plane of Ca, with Ga at 0.57 Å beneath it as cut"}, "method": {"name": "r²SCAN on a slab", "program": "dft", "known_error": "In our r²SCAN tests, work functions were 0.2 eV too low on average and up to 0.7 (37 faces of 16 crystals), and five elements' mean surface energies within 21% of measurement; compounds' are untested."}, "notes": ["The slab has no spin, so any moment that Ni would take up at the face is left out.", "The surface stress is rough: in our test on one face of a metal, it went from 0.8 to 1.9 N/m with the mesh and the thickness.", "The cut leaves half of one plane on each side, and a face that ends in a whole plane can have very different values.", "The cut breaks 26.3 Ca–Ga (3.01 to 3.47 Å), 10.5 Ca–Ca (3.66 Å), 10.5 Ca–Ni (3.04 Å) and 5.3 Ni–Ga (2.32 Å) bonds per nm², for the two new faces together.", "The slab is bare and stoichiometric. A learned potential (PET-OMat) chose its cut and starting positions, from which r²SCAN relaxed it. A reconstruction may have been missed, and no other thickness was tried."], "values": {"surface_energy_J_per_m2": 1.28, "work_function_eV": 2.74, "tensile_surface_stress_averaged_over_directions_N_per_m": 1.1, "outer_atoms_move_out_from_slab_middle_A": {"Ca": -0.11}}, "structure": {"cell": {"a": 7.327}, "sites": [["Ca", "6b", 0, 0.5, 0.5], ["Ni", "8c", 0.1227, 0.1227, 0.1227], ["Ga", "8c", 0.3054, 0.3054, 0.3054]], "relaxed_in": "r²SCAN", "starting_structure": "a calculated one from the Materials Project", "slab": {"atoms": 22, "thickness_A": 10.4, "surface_cell": {"a": 6.34, "b": 6.34, "gamma": 109.5}}}, "ground_state": {"method": "r²SCAN", "program": "dft", "energy_above_hull_meV_per_atom": 0, "magnetic_order": "none"}, "notes_on_the_results": {"notes": ["Another cut of this face gives 1.33 J/m², as the mean of its two sides."]}, "run_times": {"this_property": ["The learned potential PET-OMat, first guess at the structure, which DFT may not use (11 atoms): 6 s on 4 vCPUs (AMD EPYC).", "The learned potential PET-OMat, screening and relaxations of candidate slabs, 3 runs (at most 112 atoms): from 53 s (1 face) to 3.3 min (8 faces) on 16 vCPUs, summing to 5.4 min.", "r²SCAN relaxation in a fixed cell (22 atoms, 36 k-points, cell with vacuum, 10 steps): 2.9 min on 4 vCPUs (Intel Xeon 6975P-C).", "r²SCAN relaxation in a fixed cell, 2 runs (44 atoms, 24 k-points, cell with vacuum): 1.8 min (4 steps) and 2.4 min (5 steps) on 16 vCPUs.", "r²SCAN single point, 5 runs: from 93 s (22 atoms, 81 k-points, cell with vacuum) to 15 min (44 atoms, 54 k-points, cell with vacuum) on 4 vCPUs, summing to 32 min.", "r²SCAN single point (22 atoms, 576 k-points): 2.1 min on 16 vCPUs (AMD EPYC).", "r²SCAN relaxation in a fixed cell, 3 runs (cell with vacuum): from 40 s (33 atoms, 25 k-points, 4 steps) to 3.8 min (66 atoms, 15 k-points, 5 steps) on 16 vCPUs (AMD EPYC), summing to 5.4 min.", "r²SCAN single point, 3 runs (cell with vacuum): from 52 s (22 atoms, 81 k-points) to 8.3 min (66 atoms, 32 k-points) on 16 vCPUs, summing to 10 min.", "r²SCAN single point (11 atoms, 1,152 k-points): 2.1 min on 4 vCPUs (AMD EPYC).", "Together these used 9.7 vCPU-hours.", "These runs were for 6 cuts of its faces together."]}}